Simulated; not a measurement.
{"formula": "La2Zn2SbAsO2", "space_group": "P4mm", "property": "band gap", "method": {"name": "HSE06, without phonons or spin–orbit coupling, but for the values that name the coupling", "program": "dft"}, "notes": ["The change that spin–orbit coupling makes to the gap is from HSE06 made self-consistent with it.", "In our tests on 16 gaps under 4 eV, HSE06 with the coupling was 0.2 eV narrower than measured on average, and it can be 1 eV narrower in an ionic crystal.", "The remaining notes are on the crystal's structure and ground state.", "The ground state's two gaps alone don't show whether spin–orbit coupling has inverted the bands."], "structure": {"cell": {"a": 4.158, "c": 9.367}, "sites": [["La", "1a", 0, 0, 0], ["La", "1b", 0.5, 0.5, 0.2537], ["Zn", "2c", 0.5, 0, 0.6485], ["Sb", "1a", 0, 0, 0.4647], ["As", "1b", 0.5, 0.5, 0.8113], ["O", "2c", 0.5, 0, 0.1279]], "relaxed_in": "r²SCAN", "starting_structure": "a calculated one from the Open Quantum Materials Database"}, "values": {"band_gap_eV": 0.86, "gap_type": "direct", "valence_top_at": "Γ", "conduction_bottom_at": "Γ", "least_direct_gap_eV": 0.86, "band_gap_with_spin_orbit_eV": 0.66, "least_direct_gap_with_spin_orbit_eV": 0.66}, "ground_state": {"method": "r²SCAN", "program": "dft", "energy_above_hull_meV_per_atom": 7, "band_gap_eV": 0.46, "band_gap_with_spin_orbit_eV": 0.29, "magnetic_order": "none"}, "notes_on_the_results": {"on_the_method": {"known_error": "In our tests on 27 semiconductors to which it gave under 1 eV, HSE06 missed the measured gap by 0.2 eV on average."}}, "run_times": {"this_property": ["HSE06 single point with band energies (8 atoms, 147 k-points, bands at 3 k-points): 28 s on 16 vCPUs (AMD EPYC).", "HSE06+SOC single point (8 atoms, 147 k-points): 2.3 min on 16 vCPUs (AMD EPYC).", "HSE06+SOC single point with band energies (8 atoms, 147 k-points, bands at 5 k-points): 6.2 min on 16 vCPUs (AMD EPYC).", "Together these used 2.4 vCPU-hours."]}}